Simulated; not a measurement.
{"formula": "Y2Pd2O7", "space_group": "Fd-3m", "property": "electric field gradients and quadrupole couplings", "method": {"name": "r²SCAN", "program": "dft", "known_error": "In our tests on 74 crystals, 83 quadrupole couplings of various elements lay typically 10% from the measured ones, and within 25% four times in five, though small ones can be far off."}, "notes": ["The gradients are for atoms at rest. Vzz is the tensor's principal value of largest size. A coupling is the size of eQVzz/h, for the isotope's tabulated quadrupole moment Q (Stone, IAEA, INDC(NDS)-0833, 2021). A site's number counts its element's sites in the structure's order.", "The remaining notes are on the crystal's structure and ground state.", "In our tests on compounds of Rh, Ir, Pd, Pt or Au with oxygen or a halogen, the gap in r²SCAN was typically 30 to 50% narrower than HSE06's, which may itself be too wide."], "caution": "Some of these results are doubtful; see the notes after them.", "values": {"sites": {"Y": {"Vzz_1e21_V_per_m2": -10.1, "asymmetry": 0.0}, "Pd": {"Vzz_1e21_V_per_m2": null}, "O1": {"Vzz_1e21_V_per_m2": 0.0}, "O2": {"Vzz_1e21_V_per_m2": -12.2, "asymmetry": 0.92, "Vzz_axis": "along ⟨110⟩", "isotope": "17O", "quadrupole_coupling_size_MHz": 7.55, "highest_NQR_line_MHz": 2.02}}}, "structure": {"origin_choice": 2, "cell": {"a": 10.141}, "sites": [["Y", "16c", 0, 0, 0], ["Pd", "16d", 0.5, 0.5, 0.5], ["O", "8a", 0.125, 0.125, 0.125], ["O", "48f", 0.4118, 0.125, 0.125]], "relaxed_in": "r²SCAN", "starting_structure": "a calculated one from the Alexandria database"}, "ground_state": {"method": "r²SCAN", "program": "dft", "energy_above_hull_meV_per_atom": 0, "magnetic_order": "none"}, "notes_on_the_results": {"notes": ["In 10²¹ V/m², Vzz comes out as +3.4 (asymmetry 0.00) at Pd. That isn't given as a value, since it's what is left of large parts that cancel, on which our codes have disagreed.", "By Löwdin's projections, O2's p orbital along the axis of Vzz holds 1.83 electrons, and the two across it 1.55 each on average. These counts move charge from anions to cations, so they compare only between sites with like neighbours, and to about 0.03 electron. In our tests such counts followed large changes of a gradient, but not always those of about 10%.", "Where the asymmetry is near 1, Vzz's sign and axis say little."]}, "run_times": {"this_property": ["r²SCAN single point with electric field gradients (22 atoms, 6×6×6 k-mesh): 9 s on 4 vCPUs (AMD EPYC).", "r²SCAN single point (22 atoms, 6×6×6 k-mesh): 18 s on 4 vCPUs (AMD EPYC).", "Together these used 1.8 vCPU-minutes."]}}